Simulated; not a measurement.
{"formula": "Cs3SrCr2Cl9", "space_group": "C2", "property": "refractive index and optical absorption", "method": {"name": "r²SCAN+U+rVV10 by independent particles, moved to HSE06's gap, without excitons, local fields, phonons or spin–orbit coupling", "program": "dft", "known_error": "We have no test on magnets, and in our tests on 54 other crystals with direct gaps over 1.2 eV, it missed the refractive index measured below the gap by 3% on average."}, "notes": ["The onsets share the error of HSE06's gap. In our tests on 44 magnetic insulators of 3d metals, HSE06 missed the measured gap, mostly an edge of absorption, by 0.7 eV on average, and was usually too wide.", "Coordinates of k are in the reciprocal axes of the conventional cell.", "The remaining notes are on the crystal's structure and ground state.", "In our tests on five chlorides and bromides, the gap in r²SCAN with a U was up to 1.5 eV too narrow.", "r²SCAN+U+rVV10 can choose the wrong magnetic order, or give one to a crystal that really has none.", "With a U, an order of the d orbitals can distort a crystal far more than it really does."], "caution": "Some of these results are doubtful; see the notes after them.", "values": {"refractive_index_at_long_wavelengths": 1.76, "electronic_permittivity": 3.11, "refractive_index_at_589_nm": 1.85, "refractive_index_at_589_nm_by_polarisation": {"at 33° from c": 1.8, "along b": 1.86, "at 31° from a": 1.88}, "birefringence_at_long_wavelengths": 0.031, "birefringence_at_589_nm": 0.08, "abbe_number": null, "onset_of_direct_absorption_at_1_per_μm_eV": 2.49, "onset_above_band_gap_eV": 0.02, "onset_of_direct_absorption_at_10_per_μm_eV": 3.06, "direct_absorption_at_589_nm_per_μm": 0, "efficiency_of_an_ideal_solar_cell_0.5_μm_thick_by_direct_absorption_percent": 12.5}, "structure": {"cell": {"a": 12.681, "b": 7.462, "c": 9.098, "beta": 91.26}, "sites": [["Cs", "2a", 0, 0, 0], ["Cs", "4c", 0.1669, 0.4873, 0.6726], ["Sr", "2b", 0, 0.9784, 0.5], ["Cr", "4c", 0.1639, 0.4896, 0.1557], ["Cl", "2a", 0, 0.5045, 0], ["Cl", "4c", 0.0843, 0.2424, 0.323], ["Cl", "4c", 0.0896, 0.7162, 0.3139], ["Cl", "4c", 0.179, 0.989, 0.6863], ["Cl", "4c", 0.2424, 0.27, 0.002]], "relaxed_in": "r²SCAN+U+rVV10 (U = 1 eV on Cr)", "starting_structure": "a calculated one from the Alexandria database"}, "ground_state": {"method": "r²SCAN+U+rVV10", "program": "dft", "energy_above_hull_meV_per_atom": 24, "magnetic_order": "ferromagnetic", "kind_of_order_is_decided_in_this_method": false}, "notes_on_the_results": {"notes": ["Every transition is moved up by 1.63 eV, which makes the least direct gap 2.47 eV, as in HSE06. That is also its band gap.", "The transition across r²SCAN+U+rVV10's least direct gap, at the zone-boundary point k = (1, 0, 0), is weak: its Kane energy 2|p|²/m is 0.18 eV, as a mean over polarisations. No transition at that point up to 3.0 eV higher has a mean Kane energy of 1 eV.", "Some polarisation reaches 1 per μm at 2.47 eV, and at 2.62 eV all of them do, a spread of 0.15 eV. The first polarisation lies at 29° from a and the last at 12° from c, 72° apart.", "Up to 9 eV, the mean ε₂, smoothed by 0.1 eV, has peaks of 1.2 at 3.4 eV, 0.39 at 5.8 eV and 2.3 at 8.2 eV.", "The mean index rises by 0.1912 from 656 to 486 nm, for an Abbe number of 4.4, which doesn't count, since the crystal absorbs at or near those wavelengths.", "Sunlight (AM1.5G) offers 6.6 mA/cm² above the band gap of 2.47 eV, of which a film 500 nm thick on a mirror, with no reflection at its front, absorbs 6.3. With only the radiative loss of a perfect absorber with that gap, a film's efficiency would be 12.5%. That is as uncertain as the absorption near the edge.", "The shift exceeds the gap that it corrects, so the strength of the absorption near the edge is uncertain. Where that absorption is strong, the index is uncertain too, even at long wavelengths. In a magnet one shift for all transitions is crude, and those within an ion's own shell, which colour many such crystals, are missing.", "The remaining notes are on the crystal's structure and ground state.", "The crystal's relaxation began in space group P-3m1 with 15 atoms in the primitive cell, and didn't keep that symmetry.", "The magnetic order is undecided, since the lowest states are too close to rank with confidence."]}, "run_times": {"this_property": ["HSE06 single point with band energies (15 atoms, 18 k-points, bands at 4 k-points, spin-polarised): 55 s on 16 vCPUs (Intel Xeon).", "r²SCAN+U+rVV10 single point with independent-particle optics (15 atoms, 84 k-points, 42-point k-mesh for the optics, 160 bands, k·p interpolation between the k-points, spin-polarised): 65 s on 16 vCPUs (Intel Xeon).", "r²SCAN+U+rVV10 single point with independent-particle optics (15 atoms, 84 k-points, 1 k-point for the optics, 39 empty bands, spin-polarised): 48 s on 16 vCPUs (AMD EPYC).", "Together these used 45 vCPU-minutes."]}}